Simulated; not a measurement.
{"reaction": "TiEt2 → TiEt + Et", "what": "Loss of Et from diethyltitanium as a radical, in the gas", "ligands": {"Et": "ethyl"}, "about": "Each species is calculated as one uncharged molecule in vacuum, in its lowest form found, whatever its form in a real solid, liquid or vapour. Molecules are chosen to fill series, and some have never been made.", "series": ["Loss of Et from MEt2 as a radical, in the gas", "Loss of X from TiX2 as a radical, in the gas", "Loss of Et from TiEtₙ as a radical, in the gas"], "method": {"program": "The DFT code, in Gaussian basis sets, with all electrons and scalar relativity (X2C).", "structures": "Shapes, conformers and spins were searched with the learned potential OrbMol-v2. The lowest few of each spin were then relaxed in PBE0-D3(BJ), which also gave the harmonic vibrations. That used x2c-TZVPPall on C and H, and the energies' basis on other atoms.", "energies": "Single points on those structures, each with a search for lower electronic states, in x2c-TZVPPall (quadruple zeta from K on) with added diffuse functions, and with no counterpoise correction. Open shells are unrestricted, and so is a singlet where that lowers it. Each species has the spin that is lowest in ωB97M-V, which is the main method. ωB97M(2) is a double hybrid. Its second-order term can fail badly for a partly filled d shell, above all in the first row.", "CCSD(T)": "On restricted Hartree–Fock orbitals, in x2c-TZVPPall, plus MP2's change on going to x2c-QZVPPall with added diffuse functions. Hf to Hg instead have cc-pwCVTZ-PP and cc-pwCVQZ-PP, with core potentials. The valence is correlated, with any shells just under it, and the rest is frozen. It isn't extrapolated to a complete basis.", "thermal_terms": "An ideal gas at 1 bar, of rigid rotors with PBE0-D3(BJ)'s unscaled harmonic vibrations. The entropy of modes under about 100 cm⁻¹ is damped by Grimme's formula. Only one conformer counts, so entropies and free energies of floppy molecules are rough. All the methods share these terms, and the spin–orbit shift.", "charges_and_bond_orders": "Intrinsic charges and spin populations come from the DFT code's own form of intrinsic atomic orbitals, and bond orders are Wiberg–Mayer indices in similar orbitals.", "spin_orbit_coupling": "Only degenerate radicals' first-order lowering is counted, from their PBE0 orbitals, or for a free atom from the DFT code's built-in PBE atom."}, "check_against_measurements": "On 30 measured transition metals' bond enthalpies (nearly all to F, Cl or methyl, and none of them to Zr or Hf), ωB97M-V is off by a mean of 18 kJ/mol (4.8%), and passes the marks that were set beforehand. Its changes between like molecules are 23% off, and 47 of the 49 clear ones have the right sign. The other methods' mean errors are PBE0-D3(BJ) 3.7%, r²SCAN-D4 6.2%, ωB97M(2) 5.3%, CCSD(T) 3.8% on 25. CCSD(T)'s leaves out 1 case with a free Cu atom or opposed spins, withheld by a rule made after this check showed that such values can be far off.", "check_of_the_search": "Of 139 random reactions that were searched again, with 2.5 times the effort and other random starts, 0 of 263 species and 2 of 32 saddles came out over 4 kJ/mol lower. The largest fall in a barrier was 41 kJ/mol (13%). The reaction enthalpies moved by a mean of 0.1 kJ/mol (0.04%). That leaves out 1 whose repeat hadn't ended.", "doubts": ["Some of these results are doubtful; see the notes after them."], "products_less_reactants": {"enthalpy_at_298_K_kJ_per_mol": {"ωB97M-V": 239.9, "PBE0-D3(BJ)": 233.7, "r²SCAN-D4": 236.5, "ωB97M(2)": 245.0, "CCSD(T)": 259.8}, "agreement": "The 5 values agree on its sign. They span 26 kJ/mol, or 11% of ωB97M-V's.", "its_parts_kJ_per_mol": {"ωB97M-V electronic energy": 245.6, "spin–orbit shift": 0.0, "PBE0-D3(BJ) zero-point energy": -8.6, "heating to 298 K": 2.9}, "PBE0-D3(BJ)_entropy_at_298_K_J_per_mol_K": 183, "ωB97M-V_Gibbs_energy_at_1_bar_kJ_per_mol": {"298 K": 185, "500 K": 147, "700 K": 110}, "D3(BJ)_dispersion's_part_of_PBE0's_value_kJ_per_mol": 9.5}, "the_broken_bond_in_PBE0-D3(BJ)": {"ligand": "Et", "distances_Å": {"Ti–C": 2.09}, "bond_order": 0.78, "relaxed_force_constant_N_per_m": 182, "ligand's_intrinsic_charge_e": -0.41, "ligand's_Bader_charge_e": -0.59, "electronic_energy_to_part_the_unrelaxed_fragments_kJ_per_mol": 271, "their_relaxation_afterwards_kJ_per_mol": {"the rest": -1, "the ligand": -32}}, "ceilings_on_the_rate": {"method": "A rough ceiling, as no path was searched: the equilibrium constant, times the rate at which the two products would rejoin if every collision of hard spheres 5 Å across did so, and at most kT/h. A barrier to rejoining, a change of spin or the need to line up makes the real rate lower, perhaps by powers of ten. It's the forward rate alone, in the high-pressure limit, so a small molecule at a reactor's pressure can be far slower, and a surface far faster. The rates aren't checked against measurements, and an error of 10 kJ/mol changes one 8-fold at 300 °C. The methods share their entropies, whose error can be tenfold too, and isn't in the spread.", "200 °C": {"log10_of_the_rate_per_s": {"ωB97M-V": -6.9, "PBE0-D3(BJ)": -6.2, "r²SCAN-D4": -6.5, "ωB97M(2)": -7.4, "CCSD(T)": -9.1}, "spread_across_methods_in_powers_of_ten": 2.9, "in_ωB97M-V": {"set_by": "the products' parting", "ΔH_kJ_per_mol": 239, "log10_of_the_prefactor_of_exp(−ΔH/RT)_per_s": 19.4}}, "300 °C": {"log10_of_the_rate_per_s": {"ωB97M-V": -2.3, "PBE0-D3(BJ)": -1.7, "r²SCAN-D4": -2.0, "ωB97M(2)": -2.7, "CCSD(T)": -4.1}, "spread_across_methods_in_powers_of_ten": 2.4, "in_ωB97M-V": {"set_by": "the products' parting", "ΔH_kJ_per_mol": 237, "log10_of_the_prefactor_of_exp(−ΔH/RT)_per_s": 19.3}}, "400 °C": {"log10_of_the_rate_per_s": {"ωB97M-V": 0.9, "PBE0-D3(BJ)": 1.4, "r²SCAN-D4": 1.2, "ωB97M(2)": 0.5, "CCSD(T)": -0.6}, "spread_across_methods_in_powers_of_ten": 2.0, "in_ωB97M-V": {"set_by": "the products' parting", "ΔH_kJ_per_mol": 236, "log10_of_the_prefactor_of_exp(−ΔH/RT)_per_s": 19.3}}}, "species": [{"species": "TiEt2", "name": "diethyltitanium", "formula": "C4H10Ti", "spin": "triplet", "⟨S²⟩_in_ωB97M-V": 2.009, "spins_tried": ["singlet", "triplet"], "electronic_energies_of_other_low_spins_over_this_one_kJ_per_mol": {"broken-symmetry singlet (a mixture of spins, with ⟨S²⟩ = 0.97 in ωB97M-V)": {"ωB97M-V": 29.6, "PBE0-D3(BJ)": 31.9, "r²SCAN-D4": 32.4, "ωB97M(2)": 30.4}}, "starts_relaxed": {"by the learned potential": 66, "by DFT, until clearly higher": 4}, "in_PBE0-D3(BJ)": {"bonds_to_the_centre": [{"ligand": "Et", "count": 2, "distances_Å": {"Ti–C": 2.089}, "bond_order": 0.78, "relaxed_force_constant_N_per_m": 182, "ligand's_intrinsic_charge_e": -0.41}], "angles_degrees": {"C–Ti–C": [124]}, "centre's_charge_e": {"intrinsic": 0.81, "Bader": 1.18}, "centre's_intrinsic_spin_population": 2.03, "dipole_moment_D": 0.98, "highest_filled_level_eV": -4.3, "orbital_gap_eV": 3.29, "zero_point_energy_kJ_per_mol": 327.2, "entropy_at_298_K_J_per_mol_K": 381, "strongest_harmonic_infrared_bands_[cm⁻¹,km/mol]": [[537, 120], [872, 33], [1019, 25], [2549, 119], [3067, 51]], "atoms_Å": "Ti 0.000 0.000 0.000; C 0.344 2.218 -1.017; C 1.385 1.121 -1.091; H -0.002 2.591 -1.982; H -0.634 1.887 -0.533; H 0.643 3.067 -0.402; H 2.334 1.379 -0.626; H 1.562 0.768 -2.109; C 0.299 -2.054 1.327; C 0.335 -0.675 1.949; H 1.260 -2.569 1.341; H 0.032 -2.048 0.218; H -0.462 -2.723 1.734; H -0.486 -0.498 2.646; H 1.279 -0.432 2.431"}}, {"species": "TiEt", "name": "ethyltitanium", "formula": "C2H5Ti", "spin": "quartet", "⟨S²⟩_in_ωB97M-V": 3.761, "spins_tried": ["doublet", "quartet"], "electronic_energies_of_other_low_spins_over_this_one_kJ_per_mol": {"doublet": {"ωB97M-V": 17.0, "PBE0-D3(BJ)": 42.9, "r²SCAN-D4": 44.7, "ωB97M(2)": 24.2}}, "starts_relaxed": {"by the learned potential": 34, "by DFT, until clearly higher": 10}, "in_PBE0-D3(BJ)": {"bonds_to_the_centre": [{"ligand": "Et", "count": 1, "distances_Å": {"Ti–C": 2.111}, "bond_order": 0.83, "relaxed_force_constant_N_per_m": 158, "ligand's_intrinsic_charge_e": -0.44}], "centre's_charge_e": {"intrinsic": 0.44, "Bader": 0.57}, "centre's_intrinsic_spin_population": 3.06, "dipole_moment_D": 1.61, "highest_filled_level_eV": -4.56, "orbital_gap_eV": 3.04, "zero_point_energy_kJ_per_mol": 162.7, "entropy_at_298_K_J_per_mol_K": 309, "strongest_harmonic_infrared_bands_[cm⁻¹,km/mol]": [[446, 36], [2968, 20], [3010, 67], [3063, 33], [3086, 26]], "atoms_Å": "Ti 0.000 0.000 0.000; C 0.867 0.743 -2.893; C 0.691 1.323 -1.493; H -0.073 0.348 -3.290; H 1.585 -0.082 -2.904; H 1.227 1.481 -3.619; H -0.016 2.167 -1.508; H 1.642 1.736 -1.122"}}, {"species": "Et", "name": "ethyl radical", "formula": "C2H5", "smiles": "[CH2]C", "spin": "doublet", "⟨S²⟩_in_ωB97M-V": 0.753}], "notes_on_the_results": {"doubts": ["In ωB97M-V the doublet of TiEt is only 17 kJ/mol higher, which is too little to be sure of its spin."]}, "run_times": ["search over shapes, conformers and spins, with the learned potential OrbMol-v2, 3 runs (7 to 15 atoms): 14 to 198 s each on 4 vCPUs (AMD EPYC, Intel Xeon).", "PBE0-D3(BJ) relaxations and vibrations, in the DFT code, 3 runs (7 to 15 atoms): 20 to 943 s each on 4 vCPUs (AMD EPYC).", "single points in four functionals, with PBE0's charges and bond orders, in the DFT code, 5 runs (7 to 15 atoms): 19 to 517 s each on 4 vCPUs (AMD EPYC).", "CCSD(T) in a triple-zeta basis, and MP2 in a quadruple-zeta one, in the DFT code (15 atoms): 800 s on 16 vCPUs (AMD EPYC).", "CCSD(T) in a triple-zeta basis, and MP2 in a quadruple-zeta one, in the DFT code (8 atoms): 1,491 s on 8 vCPUs (AMD EPYC).", "CCSD(T) in a triple-zeta basis, and MP2 in a quadruple-zeta one, in the DFT code (7 atoms): 9 s on 4 vCPUs (AMD EPYC).", "PBE0-D3(BJ) single points of the two unrelaxed fragments, in the DFT code (8 atoms): 19 s on 4 vCPUs (AMD EPYC)."]}